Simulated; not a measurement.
{"formula": "Sc3RuPt2Ge3", "space_group": "Amm2", "property": "Mössbauer parameters", "of": {"nucleus": "99Ru"}, "method": {"name": "r²SCAN", "program": "dft", "known_error": "In our tests its isomer shifts missed 11 measured ones by 0.06 mm/s on average, of a range of 1.9."}, "notes": ["The parameters are for atoms at rest. Velocities are for the γ ray of 89.4 keV. The coupling is eQVzz, for the excited level's tabulated quadrupole moment Q of +231 mb (Stone, IAEA, INDC(NDS)-0833, 2021).", "The isomer shift is against Ru metal, from the density at the nucleus by a straight line that is fitted to the measured shifts of 11 sites. Four of those are complex ions, which we calculated in salts of our own choice. We haven't compared this nucleus's calculated couplings with measured ones.", "Spin–orbit coupling is left out, which can move the gradients at and beside Pt. In our tests it moved some heavy elements' by next to nothing, and Bi's in Bi₂Se₃ by over half."], "caution": "Some of these results are doubtful; see the notes after them.", "structure": {"cell": {"a": 3.927, "b": 11.503, "c": 6.674}, "sites": [["Sc", "2a", 0, 0, 0], ["Sc", "4d", 0, 0.2101, 0.3645], ["Ru", "2b", 0.5, 0, 0.3358], ["Pt", "4e", 0.5, 0.1246, 0.7016], ["Ge", "2a", 0, 0, 0.568], ["Ge", "4e", 0.5, 0.1641, 0.0803]], "relaxed_in": "r²SCAN", "starting_structure": "a calculated one from the Open Quantum Materials Database"}, "values": {"sites": {"Ru": {"isomer_shift_mm_per_s": -0.42, "quadrupole_coupling_mm_per_s": -0.08, "Vzz_1e21_V_per_m2": -1.04, "asymmetry": 0.29, "Vzz_axis": "along b"}}}, "ground_state": {"method": "r²SCAN", "program": "dft", "energy_above_hull_meV_per_atom": 23, "magnetic_order": "none"}, "notes_on_the_results": {"notes": ["At Ru, a coarser mesh of k-points changes the quadrupole coupling by 0.02 mm/s.", "By Löwdin's projections, Ru's d orbitals hold 7.50 electrons, and dxy + dx²−y² − (dxz + dyz)/2 − dz² is 0.00, with z along the axis of Vzz. These counts move charge from anions to cations, so they compare only between sites with like neighbours, and to about 0.03 electron. A positive imbalance makes Vzz more positive, but uneven p orbitals, which aren't counted, often outweigh it."]}, "run_times": {"this_property": ["r²SCAN single point with electric field gradients, 2 runs (9 atoms): 25 s (1,200 k-points) and 33 s (2,688 k-points) on 16 vCPUs (AMD EPYC).", "r²SCAN single point (9 atoms, 648 k-points): 55 s on 4 vCPUs (AMD EPYC).", "Together these used 19 vCPU-minutes."]}}